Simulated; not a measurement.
{"material": "amorphous SiO₂/largely crystalline HfO₂ with an oxide layer of 50% Ga and 50% Tc", "family": "dipole layers between amorphous silica and largely crystalline hafnia", "design": {"dopant": "Ga", "codopant": "Tc", "share": 50}, "added_cations_1e14_per_cm2": {"Ga": 3.63, "Tc": 3.63}, "method": "Learned potentials made this structure. NEP89 quenched the two films, and PET-MAD relaxed them, and then, with every mass set to 25 u, melted the middle of the stack at 5000 K, held it at 3200 K for 4.5 ps, cooled it to 1400 K in 9 ps and then to 100 K, and relaxed it. r²SCAN at 500 eV (PAW, Γ point, dipole correction) then relaxed it for up to 12 steps, towards 0.12 eV/Å. Atoms tagged 0 stayed where the potentials put them, and those tagged 2 moved as one body. The undoped stacks' and crystalline oxides' values were calculated beforehand in the DFT code, with the same PAW files. A threshold shift is the vacuum step of a blank, which is the same stack with a layer of HfO₂, less this stack's. In trials with Tc alone, no chain of bonds joined the silica to the hafnia in 8 of 11 cells. The shift of such a cell is that of two separate faces with the oxide between them, and not of a bonded gate stack.", "check_against_measurements": "This method missed its check: for six elements, differences between mean shifts were 0.32 V off, where 0.25 was allowed and predicting no change gives 0.44. That supports a large change's direction, and not its size. The other quantities are unchecked. No measured shift was compared for Ga. No measured shift was compared for Tc.", "limits": "There is no silicon channel, gate metal or fixed charge, and the layer was put at the interface by hand. The potentials have no explicit long-range electrostatics. PET-MAD's energies favour large dipoles more than r²SCAN's do, so it probably exaggerates differences between layers. The slab's free faces can set its gap. The melt's height is fixed by an assumed volume for each oxide, which the added thickness mostly repeats.", "note": "This is one small glass. Its step scatters from glass to glass by 0.6 to 1.2 V, depending on the layer, so only the mean of many is a prediction. A state's shares are as the DFT code divides it among the atoms, and another division would give other shares.", "zero_of_the_shifts": "The blank only adds HfO₂ to HfO₂, which should shift nothing, yet its vacuum step lies 0.26 ± 0.05 V from that of the stack with no layer, for an unknown cause. So the zero of these shifts is unsure by about that much, and those from the blank were mostly more negative than the measured ones. This layer's mean shift is negative from the blank and positive from the stack with no layer, so the calculation doesn't show which way it moves a threshold.", "threshold_shift_of_all_cells_V": {"mean": -0.066, "standard_error": 0.079, "cells": 108, "mean_from_the_stack_with_no_layer": 0.228}, "r2SCAN": {"vacuum_step_hafnia_less_silica_eV": -2.456, "slab_gap_eV": 0.682, "highest_filled_state_shares": {"O": 0.93, "Si": 0.06, "Hf": 0.0, "Ga": 0.0, "Tc": 0.01}, "lowest_empty_state_shares": {"O": 0.48, "Si": 0.0, "Hf": 0.03, "Ga": 0.0, "Tc": 0.48}, "threshold_shift_V": 0.829, "largest_force_left_eV_per_angstrom": 0.074, "dopants": {"Ga": {"effective_coordination_number": 4.78, "oxygen_bond_angstrom": 1.921, "share_of_its_oxygens_on_Si": 0.06, "share_of_its_oxygens_on_Hf": 0.82}, "Tc": {"effective_coordination_number": 3.91, "oxygen_bond_angstrom": 1.715, "share_of_its_oxygens_on_Si": 0.06, "share_of_its_oxygens_on_Hf": 0.44}}, "Si_O_Si_bridges": 46, "oxygens_on_one_Si": 4, "O_O_bonds": 0}, "structure_from_the_learned_potentials": {"cell_angstrom": [10.5, 10.5, 31.0], "elements": "O O O Si O Si Si Si O O O O O O Si O Si Si O O O O O O Si O Si O O Si Si Si O Si O O O Si Si O O O O O O O O Si O O O Si O Si O O O O O O Si O Si O Si O Si O Si O Si O O O O O O O Hf O O O O O O Hf Hf Hf O Hf O Hf O O Hf O O O O O O O O O O Hf O O Hf O O O O Hf O Hf Hf O O O O Hf O Hf O O Hf O O O Hf Hf O O Hf Hf Hf Hf O Hf Hf O O Hf O O O Ga O O O Ga O O O Tc O Ga O O O O Tc O O O Tc O O O Ga Tc", "tags": "1010001111111110011110001100010101011111001110111010111000000010011100001121121121221222111112221212112112221122111122222121122111112122222122211111111111111111111111111111", "positions_angstrom": [[5.706, 7.714, 11.665], [4.009, 0.845, 6.019], [2.144, 10.24, 12.794], [4.506, 9.771, 6.134], [3.148, 3.468, 6.486], [2.521, 4.906, 7.082], [3.491, 4.994, 10.051], [8.76, 3.025, 9.488], [4.75, 10.056, 12.469], [10.296, 6.074, 11.104], [10.159, 2.64, 13.433], [10.064, 9.635, 12.652], [2.406, 5.896, 10.82], [8.657, 7.386, 12.624], [4.14, 3.454, 13.255], [4.399, 2.02, 8.379], [7.486, 9.611, 6.325], [4.084, 2.01, 9.981], [3.726, 1.87, 13.138], [3.183, 0.848, 10.68], [7.401, 9.669, 12.194], [7.993, 0.663, 6.184], [10.472, 0.589, 6.568], [8.596, 8.468, 5.911], [5.908, 9.331, 11.632], [7.556, 6.149, 10.615], [9.773, 7.464, 6.467], [3.448, 8.718, 5.422], [9.188, 4.302, 8.596], [3.448, 0.516, 12.271], [3.411, 1.947, 7.081], [8.781, 6.051, 11.698], [0.634, 7.739, 5.577], [9.125, 3.08, 12.307], [2.069, 1.305, 7.74], [0.926, 9.256, 14.862], [1.372, 7.675, 12.666], [8.8, 8.887, 11.982], [1.213, 6.874, 11.245], [7.722, 2.23, 12.381], [2.666, 6.396, 6.374], [0.243, 10.16, 8.964], [9.087, 8.71, 10.373], [3.355, 3.411, 10.361], [8.663, 4.652, 12.511], [9.349, 5.873, 6.394], [5.835, 9.794, 10.073], [1.023, 9.174, 13.245], [1.162, 8.048, 10.126], [8.902, 1.745, 8.462], [5.483, 1.806, 10.767], [9.834, 4.478, 7.108], [4.991, 5.414, 10.48], [6.509, 2.821, 11.465], [9.722, 2.858, 10.796], [1.863, 9.152, 7.263], [10.144, 7.732, 8.044], [6.03, 9.548, 5.552], [9.42, 3.087, 6.302], [0.948, 4.583, 7.256], [9.185, 1.55, 6.862], [3.348, 5.159, 8.44], [6.011, 6.651, 10.469], [7.209, 9.273, 7.888], [2.166, 7.961, 6.148], [5.585, 3.679, 12.5], [10.37, 8.646, 9.375], [7.294, 3.37, 10.118], [1.078, 0.036, 7.624], [4.611, 9.432, 7.731], [5.838, 8.989, 8.686], [5.655, 7.423, 9.074], [8.349, 7.828, 21.523], [5.827, 7.668, 21.932], [1.695, 4.225, 25.525], [0.63, 0.88, 21.628], [5.85, 5.967, 20.005], [4.134, 0.716, 25.575], [1.734, 5.496, 18.295], [0.939, 6.573, 19.839], [1.73, 2.478, 23.568], [4.658, 3.661, 14.959], [1.694, 0.725, 25.522], [6.947, 7.72, 25.526], [9.018, 2.48, 20.108], [5.572, 4.219, 24.052], [0.324, 4.222, 24.05], [8.24, 5.968, 25.15], [0.633, 4.184, 21.81], [7.341, 2.372, 21.423], [9.25, 0.709, 15.754], [2.019, 5.975, 21.464], [9.624, 8.786, 17.15], [4.137, 4.218, 25.576], [5.572, 0.717, 24.053], [9.385, 0.721, 25.578], [2.249, 9.704, 17.364], [1.732, 9.47, 23.568], [8.364, 0.5, 21.391], [9.388, 4.22, 25.575], [3.148, 7.626, 21.625], [3.326, 5.823, 19.601], [9.703, 2.473, 23.76], [3.59, 1.814, 16.837], [9.001, 5.847, 20.16], [8.238, 9.468, 25.151], [9.708, 9.473, 23.762], [4.455, 2.468, 23.762], [7.146, 9.431, 21.544], [5.828, 4.238, 21.886], [6.982, 5.971, 23.566], [9.706, 5.97, 23.756], [0.647, 7.656, 22.012], [4.754, 4.236, 20.165], [0.404, 0.973, 18.506], [1.736, 2.39, 17.919], [8.237, 2.47, 25.152], [4.457, 9.467, 23.76], [6.983, 9.464, 23.569], [6.947, 4.222, 25.522], [1.696, 7.719, 25.519], [4.544, 0.648, 20.298], [1.733, 5.967, 23.563], [0.345, 10.316, 16.424], [2.49, 4.133, 17.149], [4.457, 5.968, 23.759], [0.321, 0.724, 24.052], [3.227, 9.475, 19.96], [5.854, 0.7, 21.94], [5.771, 2.404, 20.038], [1.767, 9.462, 21.38], [2.038, 2.444, 21.478], [9.388, 7.718, 25.572], [1.119, 1.733, 16.073], [0.324, 7.719, 24.047], [5.575, 7.717, 24.052], [2.988, 5.967, 25.148], [2.987, 2.47, 25.151], [4.137, 7.717, 25.576], [7.318, 5.939, 21.457], [2.988, 9.466, 25.15], [6.98, 2.468, 23.569], [6.944, 0.719, 25.522], [4.591, 7.706, 20.229], [7.674, 7.81, 18.809], [8.28, 4.15, 21.803], [5.063, 4.079, 17.919], [10.032, 2.218, 15.144], [9.646, 3.874, 16.041], [5.767, 9.42, 20.08], [4.814, 0.193, 18.131], [9.746, 4.153, 20.486], [6.814, 9.264, 16.657], [3.153, 0.772, 21.777], [6.252, 2.112, 16.509], [10.006, 5.56, 15.633], [0.511, 6.33, 16.897], [9.813, 0.685, 20.062], [4.38, 7.89, 18.014], [8.583, 6.422, 15.504], [3.018, 4.51, 13.168], [0.774, 3.902, 19.079], [8.03, 9.129, 17.807], [3.19, 4.169, 21.511], [4.323, 9.442, 15.672], [8.162, 0.048, 18.786], [3.959, 9.438, 17.294], [0.05, 9.312, 20.181], [0.315, 5.611, 14.187], [3.035, 2.201, 19.604], [9.919, 7.529, 20.516], [4.834, 2.991, 16.575]]}, "structure_after_r2SCAN": {"cell_angstrom": [10.5, 10.5, 31.0], "elements": "O O O Si O Si Si Si O O O O O O Si O Si Si O O O O O O Si O Si O O Si Si Si O Si O O O Si Si O O O O O O O O Si O O O Si O Si O O O O O O Si O Si O Si O Si O Si O Si O O O O O O O Hf O O O O O O Hf Hf Hf O Hf O Hf O O Hf O O O O O O O O O O Hf O O Hf O O O O Hf O Hf Hf O O O O Hf O Hf O O Hf O O O Hf Hf O O Hf Hf Hf Hf O Hf Hf O O Hf O O O Ga O O O Ga O O O Tc O Ga O O O O Tc O O O Tc O O O Ga Tc", "tags": "1010001111111110011110001100010101011111001110111010111000000010011100001121121121221222111112221212112112221122111122222121122111112122222122211111111111111111111111111111", "positions_angstrom": [[5.73, 7.66, 11.66], [4.009, 0.845, 6.019], [2.173, 10.129, 12.702], [4.506, 9.771, 6.134], [3.148, 3.468, 6.486], [2.521, 4.906, 7.082], [3.52, 4.937, 10.033], [8.778, 3.016, 9.474], [4.791, 10.004, 12.465], [10.294, 5.991, 11.009], [10.195, 2.42, 13.362], [10.11, 9.515, 12.703], [2.416, 5.771, 10.844], [8.713, 7.276, 12.618], [4.244, 3.322, 13.344], [4.399, 2.02, 8.379], [7.486, 9.611, 6.325], [4.109, 1.969, 9.972], [3.71, 1.796, 13.066], [3.228, 0.77, 10.626], [7.446, 9.573, 12.222], [7.993, 0.663, 6.184], [10.472, 0.589, 6.568], [8.596, 8.468, 5.911], [5.955, 9.271, 11.637], [7.562, 6.089, 10.611], [9.773, 7.464, 6.467], [3.448, 8.718, 5.422], [9.188, 4.302, 8.596], [3.474, 0.434, 12.213], [3.411, 1.947, 7.081], [8.806, 5.957, 11.665], [0.634, 7.739, 5.577], [9.168, 2.967, 12.27], [2.069, 1.305, 7.74], [1.146, 8.97, 14.776], [1.392, 7.532, 12.582], [8.845, 8.791, 12.004], [1.216, 6.773, 11.154], [7.753, 2.143, 12.342], [2.666, 6.396, 6.374], [0.243, 10.16, 8.964], [9.146, 8.659, 10.399], [3.387, 3.364, 10.385], [8.737, 4.552, 12.49], [9.349, 5.873, 6.394], [5.881, 9.764, 10.09], [1.103, 9.02, 13.166], [1.201, 7.974, 10.065], [8.902, 1.745, 8.462], [5.514, 1.759, 10.744], [9.834, 4.478, 7.108], [5.013, 5.373, 10.458], [6.542, 2.764, 11.445], [9.759, 2.803, 10.758], [1.863, 9.152, 7.263], [10.144, 7.732, 8.044], [6.03, 9.548, 5.552], [9.42, 3.087, 6.302], [0.948, 4.583, 7.256], [9.185, 1.55, 6.862], [3.348, 5.159, 8.44], [6.025, 6.615, 10.447], [7.209, 9.273, 7.888], [2.166, 7.961, 6.148], [5.621, 3.605, 12.49], [10.402, 8.633, 9.365], [7.318, 3.355, 10.121], [1.078, 0.036, 7.624], [4.611, 9.432, 7.731], [5.838, 8.989, 8.686], [5.655, 7.423, 9.074], [8.662, 6.934, 21.311], [6.149, 6.765, 21.77], [2.03, 3.287, 25.36], [0.96, -0.032, 21.504], [6.178, 5.054, 19.863], [4.469, -0.222, 25.41], [2.148, 4.808, 18.085], [1.312, 5.763, 19.665], [2.066, 1.541, 23.404], [4.942, 3.152, 14.968], [2.029, -0.213, 25.357], [7.282, 6.782, 25.361], [9.369, 1.571, 19.956], [5.907, 3.281, 23.887], [0.659, 3.284, 23.885], [8.575, 5.03, 24.985], [0.96, 3.262, 21.615], [7.678, 1.469, 21.262], [9.415, 0.293, 15.664], [2.34, 5.053, 21.299], [9.903, 8.166, 16.912], [4.472, 3.28, 25.411], [5.907, -0.22, 23.888], [9.72, -0.217, 25.413], [2.413, 8.922, 17.204], [2.068, 8.532, 23.403], [8.695, -0.4, 21.274], [9.723, 3.282, 25.411], [3.463, 6.721, 21.492], [3.663, 4.928, 19.529], [10.038, 1.535, 23.595], [3.862, 1.035, 16.653], [9.35, 4.956, 19.998], [8.573, 8.53, 24.986], [10.043, 8.535, 23.597], [4.79, 1.53, 23.598], [7.456, 8.53, 21.361], [6.171, 3.296, 21.726], [7.317, 5.033, 23.402], [10.041, 5.033, 23.592], [0.948, 6.726, 21.85], [5.069, 3.3, 20.02], [0.767, 0.224, 18.397], [2.101, 1.697, 17.775], [8.572, 1.532, 24.988], [4.792, 8.529, 23.595], [7.318, 8.527, 23.404], [7.282, 3.284, 25.358], [2.031, 6.781, 25.354], [4.868, -0.274, 20.112], [2.068, 5.029, 23.399], [0.47, 9.871, 16.359], [3.021, 3.397, 17.1], [4.792, 5.03, 23.595], [0.656, -0.214, 23.888], [3.525, 8.553, 19.797], [6.166, -0.255, 21.772], [6.109, 1.461, 19.9], [2.098, 8.534, 21.214], [2.391, 1.525, 21.34], [9.723, 6.78, 25.407], [1.281, 1.288, 15.983], [0.659, 6.781, 23.883], [5.91, 6.779, 23.888], [3.323, 5.029, 24.983], [3.322, 1.532, 24.986], [4.472, 6.779, 25.411], [7.652, 5.03, 21.282], [3.323, 8.529, 24.985], [7.315, 1.53, 23.405], [7.279, -0.219, 25.358], [4.888, 6.772, 20.074], [8.081, 6.876, 18.549], [8.617, 3.247, 21.607], [5.5, 3.193, 17.882], [10.199, 1.784, 15.012], [9.89, 3.472, 15.914], [6.083, 8.478, 19.873], [5.015, -0.724, 17.951], [10.094, 3.259, 20.26], [7.073, 8.465, 16.53], [3.482, -0.162, 21.597], [6.486, 1.33, 16.221], [10.296, 5.135, 15.489], [0.973, 5.74, 16.701], [10.161, -0.202, 19.951], [4.418, 6.949, 17.858], [8.896, 6.052, 15.519], [3.221, 4.453, 13.567], [1.104, 3.202, 18.826], [8.313, 8.284, 17.638], [3.52, 3.251, 21.407], [4.495, 8.503, 15.544], [8.446, -0.861, 18.716], [4.088, 8.541, 17.15], [0.378, 8.436, 20.024], [0.482, 5.218, 13.987], [3.399, 1.378, 19.485], [10.247, 6.639, 20.33], [5.113, 2.243, 16.457]]}, "run_times": ["melt and quench of 2 cells with the learned potential PET-MAD, 64 runs (172 atoms): 3,094 to 6,171 s each on 4 vCPUs (AMD EPYC, Intel Xeon).", "r²SCAN relaxation, 128 runs (172 atoms): 133 to 1,219 s each on 16 vCPUs (AMD EPYC, Intel Xeon).", "HSE06 single point, 4 runs (172 atoms): 680 to 1,584 s each on 16 vCPUs (AMD EPYC, Intel Xeon)."]}